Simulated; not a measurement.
{"formula": "AgGaSe2", "space_group": "P-4m2", "property": "refractive index and optical absorption", "method": {"name": "r²SCAN+rVV10 by independent particles, moved to HSE06's gap, without excitons, local fields, phonons or spin–orbit coupling", "program": "dft", "known_error": "In our tests on 54 crystals with direct gaps over 1.2 eV, it missed the refractive index measured below the gap by 3% on average, while Abbe numbers were about a quarter too high, and absorption near the edge was often only half the measured."}, "notes": ["The onsets share the error of HSE06's gap. In our tests on 80 compounds of Cu or Ag, HSE06 missed the measured gap by 0.35 eV on average, and was usually too narrow.", "The remaining notes are on the crystal's structure and ground state.", "r²SCAN+rVV10 puts Cu's and Ag's filled d levels too high, so such a compound's gap is typically 0.6 to 1.1 eV too narrow, and can close."], "caution": "Some of these results are doubtful; see the notes after them.", "values": {"refractive_index_at_long_wavelengths": 2.74, "electronic_permittivity": 7.53, "refractive_index_at_589_nm": 2.89, "refractive_index_at_589_nm_by_polarisation": {"across c": 2.76, "along c": 3.15}, "birefringence_at_long_wavelengths": 0.062, "birefringence_at_589_nm": 0.39, "abbe_number": null, "onset_of_direct_absorption_at_1_per_μm_eV": 0.97, "onset_above_band_gap_eV": 0.02, "onset_of_direct_absorption_at_10_per_μm_eV": 2.35, "direct_absorption_at_589_nm_per_μm": 6.6, "efficiency_of_an_ideal_solar_cell_0.5_μm_thick_by_direct_absorption_percent": 29.6}, "measured": ["Measured on AgGaSe2 (I-42d): electronic permittivity 6.8 (298 K).", "Measured on AgGaSe2 (chalcopyrite, I-42d): electronic permittivity 6.8.", "Measured on AgGaSe2 (chalcopyrite, I-42d): refractive index 2.8.", "Measured on AgGaSe2 (I-42d): refractive index 2.61 (single crystal, at 5300 nm, in the basal plane, 293 K).", "Measured on AgGaSe2 (I-42d): refractive index 2.5608 (single crystal, at 10000 nm, along c).", "Measured on AgGaSe2 (chalcopyrite, I-42d): refractive index 2.57.", "Measured on AgGaSe2 (I-42d): refractive index 2.701 (at 1064 nm, in the basal plane, 298 K).", "Measured on AgGaSe2 (chalcopyrite, I-42d): refractive index 2.6 (mid-infrared).", "Measured on AgGaSe2 (I-42d): refractive index 2.7044 (at 1045 nm, in the basal plane).", "Measured on AgGaSe2 (I-42d): refractive index 2.6071 (at 2000 nm, along c).", "Measured on AgGaSe2 (I-42d): size of the birefringence 0.033 (single crystal, negative (ne < no)).", "Measured on AgGaSe2 (I-42d): size of the birefringence 0.033 (single crystal, negative uniaxial)."], "structure": {"cell": {"a": 3.929, "c": 6.329}, "sites": [["Ag", "1a", 0, 0, 0], ["Ga", "1c", 0.5, 0.5, 0.5], ["Se", "2g", 0, 0.5, 0.2747]], "relaxed_in": "r²SCAN+rVV10", "starting_structure": "a calculated one from the Materials Project"}, "ground_state": {"method": "r²SCAN+rVV10", "program": "dft", "energy_above_hull_meV_per_atom": 35, "magnetic_order": "none"}, "notes_on_the_results": {"notes": ["Every transition is moved up by 0.59 eV, which makes the least direct gap 0.95 eV, as in HSE06. That is also its band gap.", "The transition across r²SCAN+rVV10's least direct gap, at Γ, is allowed: its Kane energy 2|p|²/m is 3.75 eV, as a mean over polarisations (5.6 across c and 0.00 along c). That is summed over the 2 transitions within about 0.03 eV of the lowest.", "Some polarisation reaches 1 per μm at 0.95 eV, and at 1.49 eV all of them do, a spread of 0.53 eV. By axis, it is first reached at 0.95 eV across c and 1.49 eV along c.", "Up to 8 eV, the mean ε₂, smoothed, has peaks of 3.6 at 3.2 eV, 9.8 at 4.9 eV, 10 at 5.4 eV and 9.1 at 7.5 eV.", "Light of 589 nm lies above the direct gap, so the index there is the real part of a complex one, which we haven't tested and which can change fast with the wavelength. The mean index doesn't rise from 656 nm to 486, where it is 2.87 and 2.79, so it has no Abbe number.", "Sunlight (AM1.5G) offers 50.9 mA/cm² above the band gap of 0.95 eV, of which a film 500 nm thick on a mirror, with no reflection at its front, absorbs 48.5. With only the radiative loss of a perfect absorber with that gap, a film's efficiency would be 29.6%. That is as uncertain as the absorption near the edge.", "The shift exceeds the gap that it corrects, so the strength of the absorption near the edge is uncertain.", "Spin–orbit coupling, which is left out, narrows the band gap by 0.07 eV, and may move the onsets by as much.", "The remaining notes are on the crystal's structure and ground state.", "The crystal lies 35 meV per atom above another structure of this formula, a measured one (COD 1509351) in space group I-42d."]}, "run_times": {"this_property": ["HSE06 single point with band energies (4 atoms, 245 k-points, bands at 3 k-points): 19 s on 16 vCPUs (AMD EPYC).", "HSE06 single point (4 atoms, 245 k-points): 17 s on 16 vCPUs (AMD EPYC).", "r²SCAN+rVV10 single point with independent-particle optics, 2 runs (4 atoms, 384 k-points): 13 s (1 k-point for the optics, 6 empty bands) and 79 s (19 empty bands) on 4 vCPUs (AMD EPYC).", "Together these used 16 vCPU-minutes."]}}